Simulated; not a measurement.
{"formula": "GeO2", "space_group": "P4_2/mnm", "property": "relaxed structure and ground state", "method": {"name": "SCAN", "program": "VASP 6.6.1", "in_general": "The crystal is relaxed with density functional theory in VASP, a plane-wave PAW code, using SCAN, a meta-GGA functional, with spin. DFT starts from a learned potential's guess (PET-MAD or PET-OMat) where that lies near the starting structure, and from the starting structure too where the guess goes far. A few collinear magnetic orders are tried wherever a moment survives, and the relaxation keeps the starting symmetry unless such an order lowers it. All this is at 0 K, for perfectly ordered crystals, without zero-point energy, spin–orbit coupling, a Hubbard U or long-range dispersion forces. VASP gives the energies, forces and stresses, and our own optimiser moves the atoms and the cell, with the stress corrected for the finite cutoff."}, "values": {"volume_Å3_per_atom": 9.35, "density_g_per_cm3": 6.2, "formation_energy_eV_per_atom": -1.802, "band_gap_eV": 2.29, "least_direct_gap_eV": 2.29, "magnetic_order": "none"}, "structure": {"cell": {"a": 4.416, "c": 2.875}, "sites": [["Ge", "2a", 0, 0, 0], ["O", "4f", 0.3062, 0.3062, 0]], "relaxed_in": "SCAN", "starting_structure": "a measured one from the Crystallography Open Database", "before_relaxation": {"space_group": "P4_2/mnm", "cell": {"a": 4.397, "c": 2.863}, "sites": [["Ge", "2a", 0, 0, 0], ["O", "4f", 0.3063, 0.3063, 0]]}}, "measured": ["Measured at an unlisted temperature: a = 4.397 Å and c = 2.863 Å (Haines et al., Physics and Chemistry of Minerals, 2000; COD 9006849). The relaxed volume is 1.3% larger. In the measured cell, the relaxed fractional coordinates put every atom within 0.01 Å of its measured place."], "notes_on_the_results": {"notes": ["Relaxed GeO₂: space group P4_2/mnm, 6 atoms in the primitive cell, 9.35 Å³ per atom, 6.20 g/cm³", "Neighbours: Ge has 6 O (4 at 1.88 and 2 at 1.91 Å) [GeO₆ octahedron, angles 80 to 100°]. O has 3 Ge (2 at 1.88 and 1 at 1.91 Å). The shortest Ge–Ge distance is 2.88 Å.", "Formation energy: −1.802 eV per atom, from Ge (space group Fd-3m) and O₂ molecules.", "Magnetism: no moments survive from a start with parallel spins.", "Band gap (SCAN): 2.29 eV, direct, at Γ."]}, "run_times": {"this_calculation": ["VASP, SCAN single point, 2 runs (6 atoms): 94 s (80 k-points, spin-polarised, light settings) and 2.2 min (350 k-points) on 4 vCPUs (AMD EPYC).", "The learned potential PET-OMat, finite-difference Hessian to precondition DFT's relaxation (6 atoms): 12 s on 4 vCPUs (AMD EPYC).", "VASP, SCAN relaxation (6 atoms, 80 k-points, 3 steps): 3.5 min on 4 vCPUs (AMD EPYC).", "VASP, SCAN single point with band energies (6 atoms, 160 k-points, bands at 121 k-points): 3.9 min on 4 vCPUs (AMD EPYC).", "Together these used 45 vCPU-minutes."]}}